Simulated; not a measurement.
{"formula": "Li3DyHo2Te6", "space_group": "C2/m", "property": "band gap", "method": {"name": "HSE06, without phonons or spin–orbit coupling, but for the values that name the coupling", "program": "our DFT code", "known_error": "In our tests on six semiconductors with 4f electrons in the core, HSE06's gap was narrower than the measured one, mostly an edge of absorption, by 0.35 eV on average and by up to 0.6."}, "notes": ["HSE06's band edges were sought on its k-mesh, at points where the ground state's bands lie at or near their edges, and where its own levels pointed to a narrower gap. So a place that symmetry doesn't fix is usually taken from those bands, and is only rough.", "Real 4f levels can lie within the gap, and absorb light below it.", "Coordinates of k are in the reciprocal axes of the conventional cell.", "The remaining notes are on the crystal's structure and ground state.", "Dy and Ho are calculated as trivalent, with their 4f electrons held in the core, so those moments and levels are left out. Their PAW files are pslibrary's, regenerated with an added f projector that was set by agreement with VASP.", "The ground state's values with spin–orbit coupling are our DFT code's without it, plus the changes that VASP finds in r²SCAN, since our DFT code can't add it with our PAW files that hold 4f electrons in the core."], "caution": "The crystal's structure or ground state is in some doubt; see the notes after the results.", "structure": {"cell": {"a": 7.452, "b": 12.908, "c": 7.432, "beta": 109.48}, "sites": [["Li", "2a", 0, 0, 0], ["Li", "4g", 0, 0.3335, 0], ["Dy", "2d", 0, 0.5, 0.5], ["Ho", "4h", 0, 0.1667, 0.5], ["Te", "4i", 0.2502, 0, 0.7541], ["Te", "8j", 0.2483, 0.1672, 0.246]], "relaxed_in": "r²SCAN+rVV10", "starting_structure": "a calculated one from the Alexandria database"}, "values": {"band_gap_eV": 1.55, "gap_type": "indirect", "valence_top_at": "near k = (0, 0.11, 0)", "conduction_bottom_at": "zone-boundary point k = (0.5, 0.5, −0.5)", "least_direct_gap_eV": 2.23, "least_direct_gap_at": "near k = (0, 0.74, 0)", "band_gap_with_spin_orbit_eV": 1.25, "least_direct_gap_with_spin_orbit_eV": 2.11}, "ground_state": {"method": "r²SCAN+rVV10", "program": "our DFT code", "energy_above_hull_meV_per_atom": 0, "band_gap_eV": 1.24, "band_gap_with_spin_orbit_eV": 0.94, "magnetic_order_without_4f_moments": "none"}, "notes_on_the_results": {"notes": ["The gap with spin–orbit coupling is HSE06's, less the 0.30 eV that the coupling takes from the gap in VASP's r²SCAN on this structure. That is only an estimate, and may be too wide, since VASP's band edges weren't searched for. The least direct gap with it is estimated in the same way. The coupling can't be added in our DFT code, since our PAW files with 4f electrons in the core are only scalar-relativistic.", "The remaining notes are on the crystal's structure and ground state.", "The ground state's band edges weren't searched for again with spin–orbit coupling, so its gap with that may be too wide."]}, "run_times": {"this_property": ["Our DFT code, HSE06 single point with band energies (12 atoms, 60 k-points, bands at 4 k-points): 3.1 min on 16 vCPUs (AMD EPYC)."]}}